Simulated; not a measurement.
{"formula": "Cd2GeO4", "space_group": "Pnma", "property": "relaxed structure and formation energy", "method": {"name": "r²SCAN", "program": "dft", "known_error": "On oxides and halides in our tests, it missed measured formation enthalpies by 0.07 eV per atom and volumes by 1% on average. Its competing phases and elements may have used any of our builds. Put on one zero, their energies agreed within 0.13 meV per atom in nine of ten, but about one magnetic run in fifty ended in another state."}, "notes": ["A learned potential took the relaxation's first steps, and DFT finished it. No distortion of lower symmetry was looked for, except any that an order of spins or orbitals brings, so the crystal may be unstable against one.", "The hull is built from a list of measured and predicted phases of these elements, in the same method. Most of those were relaxed by a learned potential and then loosely by DFT, which in a few left the potential's cell as it was.", "A label such as Cd1 counts that element's sites, in the structure's order.", "The formation energy is relative to hcp Cd, diamond Ge and O₂ molecules.", "The gap of an oxide of Zn, Cd, In or tetravalent Sn in r²SCAN is often half the real one."], "values": {"formation_energy_eV_per_atom": -1.568, "energy_above_hull_meV_per_atom": 0, "cohesive_energy_eV_per_atom": 4.05, "band_gap_eV": 1.75, "gap_is_direct": true, "least_direct_gap_eV": 1.75, "density_g_per_cm3": 6.24, "volume_Å3_per_atom": 13.75, "magnetic_order": "none", "dimensions_of_bonding": 3, "is_polar": false, "nearest_neighbours_Å": {"Ge–O": 1.74, "Cd–O": 2.25}, "neighbours": {"Cd1": "6 O (2 at 2.30, 2 at 2.31 and 2 at 2.37 Å) [CdO₆ octahedron, angles 72 to 108°]", "Cd2": "6 O at 2.25 to 2.43 Å [CdO₆ octahedron, angles 70 to 114°]", "Ge": "4 O (1 at 1.74, 2 at 1.77 and 1 at 1.79 Å) [GeO₄ tetrahedron, angles 101 to 117°]", "O1": "1 Ge at 1.79 Å and 3 Cd (1 at 2.25 and 2 at 2.30 Å)", "O2": "1 Ge at 1.74 Å and 3 Cd (2 at 2.31 and 1 at 2.36 Å)", "O3": "1 Ge at 1.77 Å and 3 Cd (1 at 2.28, 1 at 2.37 and 1 at 2.43 Å)"}, "shortest_distances_of_other_pairs_Å": {"Cd–Ge": 3.01, "Cd–Cd": 3.3}, "lowest_mixture_of_other_formulas": [{"formula": "Cd3GeO5", "space_group": "P4/nmm", "share_of_atoms": 0.643, "formation_energy_eV_per_atom": -1.477, "structure_is_by_analogy": true}, {"formula": "CdGeO3", "space_group": "C2/c", "share_of_atoms": 0.357, "formation_energy_eV_per_atom": -1.64, "structure_is_from": "the Materials Project"}], "energy_above_that_mixture_meV_per_atom": -33}, "measured": ["Measured at an unlisted temperature: a = 11.120 Å, b = 6.570 Å and c = 5.190 Å (Kristallografiya 17, 217, 1972; COD 1525661). The relaxed volume is 1.5% larger. In the measured cell, the relaxed fractional coordinates put every atom within 0.08 Å of its measured place.", "The measured optical gap is 3.15 eV, taken as an indirect transition, at an unstated temperature, from photoelectrolysis spectra, taken here to be of the form with space group Pnma (Koffyberg and Benko, Applied Physics Letters, 1980).", "Measured: density 6.4 g/cm³ (olivine, direct density measurement).", "Measured: volume 13.54 Å³/atom (diffraction)."], "structure": {"cell": {"a": 11.179, "b": 6.597, "c": 5.22}, "sites": [["Cd", "4a", 0, 0, 0], ["Cd", "4c", 0.2197, 0.25, 0.4883], ["Ge", "4c", 0.4017, 0.25, 0.933], ["O", "4c", 0.0471, 0.25, 0.7105], ["O", "4c", 0.4038, 0.25, 0.2668], ["O", "8d", 0.1652, 0.539, 0.2801]], "relaxed_in": "r²SCAN", "before_relaxation": {"source": "a measured one from the Crystallography Open Database", "space_group": "Pnma", "cell": {"a": 11.12, "b": 6.57, "c": 5.19}, "sites": [["Cd", "4a", 0, 0, 0], ["Cd", "4c", 0.221, 0.25, 0.478], ["Ge", "4c", 0.4, 0.25, 0.93], ["O", "4c", 0.041, 0.25, 0.706], ["O", "4c", 0.4, 0.25, 0.254], ["O", "8d", 0.164, 0.528, 0.276]]}}, "notes_on_the_results": {"notes": ["Through its 6 O, Cd1 shares edges with 4 Cd and 2 Ge, and corners with 4 Cd (Cd–O–Cd 114 to 122°) and 2 Ge. Through its 6 O, Cd2 shares edges with 2 Cd and 1 Ge, and corners with 8 Cd (Cd–O–Cd 114 to 130°) and 4 Ge. Through its 4 O, Ge shares edges with 3 Cd, and corners with 6 Cd.", "Another structure of this formula, one built by analogy in space group Fddd, lies 7 meV per atom above the crystal.", "The relaxed crystal is itself among the listed phases, one from the Materials Project, and the Materials Project or the COD lists a sample in its space group.", "No moments survive from a start with parallel spins.", "The band gap is direct, at Γ."]}, "run_times": {"relaxation_and_ground_state": ["The learned potential PET-MAD, first guess at the structure, which DFT may not use (28 atoms): 11 s on 4 vCPUs (AMD EPYC).", "r²SCAN single point (28 atoms, 24 k-points, spin-polarised): 21 s on 4 vCPUs (AMD EPYC).", "r²SCAN single point (28 atoms, 108 k-points): 9 s on 16 vCPUs (AMD EPYC).", "r²SCAN relaxation (28 atoms, 24 k-points, 5 steps): 7 s on 16 vCPUs (AMD EPYC).", "r²SCAN single point with band energies (28 atoms, 24 k-points, bands at 54 k-points): 12 s on 16 vCPUs (AMD EPYC).", "r²SCAN single point with band energies (28 atoms, 24 k-points, bands at 4 k-points): 12 s on 4 vCPUs (AMD EPYC).", "Together these used 10 vCPU-minutes."]}}